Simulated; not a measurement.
{"material": "amorphous SiO₂", "defect": "V in place of Si", "method": "These results are calculated by density functional theory, in the hybrid HSE06 unless a key names another functional. The film is modelled by 6 periodic cells, with no surface, which were chosen from 12 for a low energy, a wide gap and few dangling bonds. First the learned potential PET-MAD-S 1.6 quenched them from the melt at about 80 K/ps, with springs to keep hot anions from pairing. r²SCAN then aged each by keeping whichever of over 100 local disturbances lowered it, and r²SCAN+rVV10 relaxed it to zero stress. Plain r²SCAN then relaxed its atoms once more. Each site is a random Si atom of a cell. The film only relaxes about the defect, and isn't melted or annealed with it, so an impurity that was there during growth may be bonded otherwise. Our plane-wave PAW DFT code relaxed each charge at fixed volume and spin, first in r²SCAN (500 eV) from distorted starts and from the neighbouring charges' structures, and then in HSE06 (450 eV) from the best of those, at the k-point (¼, ¼, ¼), with Γ too for the band edges. Spin–orbit coupling and zero-point motion are left out. Charged cells have Kumagai and Oba's correction, and vertical levels that of Gake et al., both in our own code, with the film's dielectric constants from perturbation theory in r²SCAN, at Γ in one to three of its cells.", "known_error": "In our tests, mostly on vacancies, H and main-group guests in oxides and nitrides, a site's thermodynamic level in HSE06 moved by 0.05 eV in VASP at the same structures (root mean square), by 0.2 in a cell four times as large, and by 0.2 with 60% more starts, which moved a mean of six sites by 0.1. Most hardly moved, and a few by 1 eV or more. Those starts moved HSE06's vertical levels by 0.4 eV, and formation energies in both HSE06 and r²SCAN by 0.2, apart from two sites in Si₃N₄. Where we compared them, HSE06's gaps of such cells lay from about 1.5 eV under measured ones (SiO₂ and AlN) to about 1 over (Nb₂O₅), so whether a level near an edge is in a real film's gap isn't settled.", "check_against_measurements": "In HSE06, eleven vertical levels in amorphous oxides were 0.9 eV from measured absorption, photoemission and detrapping energies (root mean square), which misses our bar of 0.6, though an absorption also has the attraction that these leave out. The error in a change was 1.2 eV, against 2.1 for predicting none. HSE06's thermodynamic levels in two silicate glasses failed against redox potentials in melts: under 80% of pairs were in order, and changes were worse than predicting none. A melt compensates each charge and these cells don't, and the errors follow the defect's charge, by about 1 eV for each unit.", "warnings": ["Some of these results are doubtful; see the notes after them."], "definitions": "A level is the Fermi level at which two relaxed charges are equal in energy, whatever barrier lies between them. A vertical level keeps the atoms of its first charge, and has no attraction between electron and hole. Each method's edges are its own highest filled and lowest empty levels of the same cell with nothing added. They can be tail states, and they and the film's own traps can lie on the miscoordinated atoms that a fast quench leaves. U is the level at which a charge gains an electron less that at which it loses one. It is given only at sites where every carrier is on or beside the defect, and the spin on the V changes in both steps with no bond between anions made or broken, so its mean needn't be the difference of the mean levels. A carrier counts as spread if under about half of it lies in a sphere of 15 atoms' volume. So small a cell can't hold a shallow, hydrogen-like state. A state with no unpaired electron is spin-restricted. Each method has its own state of each charge, which is the lowest that it found, except that one with a spread carrier has to be 0.7 eV lower to count, and one with a carrier trapped elsewhere 0.5 eV. Charges that weren't tried can be lower, as the film itself can trap further carriers. A bond is any contact within 0.45 Å of the covalent radii's sum that no third atom bridges at over 80°. Formation energies have the Fermi level at the method's own valence edge, and exchange atoms with bcc V and Si. They leave out what the glass itself gained, where undoing the defect shows a gain. If the V held all the change, its formal valence would be the charge plus 4. An atom's spin or share is that in its Voronoi cell.", "charges_tried": ["+1", "0", "−1", "−2"], "site": "3 of 6", "place_angstrom": [10.89, 1.11, 7.92], "bonds_of_the_Si_that_was_there_in_r2scan": "O at 1.61, O at 1.61, O at 1.62, O at 1.63 Å", "the_host_cells_atoms_by_number_of_bonds_in_r2scan": {"O": {"2": 72}, "Si": {"4": 36}}, "structure_before_relaxing_made_from_the_r2scan_host": {"lattice_angstrom": [[11.573, 0.278, -0.173], [0.278, 11.647, -0.398], [-0.173, -0.398, 12.012]], "positions_angstrom": {"O1": [11.55, 1.8, 0.83], "O2": [6.22, 11.76, 7.34], "O3": [9.06, 4.94, 7.55], "O4": [9.46, 1.67, 4.5], "O5": [2.82, 9.29, 10.07], "O6": [7.83, 0.16, 9.58], "O7": [5.97, 9.45, 3.18], "O8": [5.04, 8.09, 9.3], "O9": [9.36, 8.62, 0.98], "O10": [10.92, 0.62, 6.37], "O11": [7.13, 5.08, 9.16], "O12": [0.29, 8.32, 0.13], "O13": [6.18, 2.17, 6.28], "O14": [11.46, 4.52, 8.47], "O15": [6.84, 6.25, 6.73], "O16": [9.42, 6.23, 2.07], "O17": [9.95, 2.42, 8.13], "O18": [7.97, 3.73, 5.26], "O19": [4.25, 6.67, 6.3], "O20": [4.4, 7.66, 2.12], "O21": [3.64, 11.32, 11.55], "O22": [7.16, 9.54, 8.37], "O23": [1.06, 10.72, 11.32], "O24": [9.03, 8.34, 3.58], "O25": [0.81, 1.28, 8.5], "O26": [10.84, 4.31, 1.14], "O27": [2.21, 3.88, 9.85], "O28": [11.27, 8.5, 5.04], "O29": [9.69, 3.98, 3.41], "O30": [7.28, 8.12, 10.61], "O31": [9.84, 0.25, 11.17], "O32": [7.1, 7.46, 2.0], "O33": [9.38, 9.54, 9.69], "O34": [6.67, 11.41, 4.75], "O35": [1.03, 6.26, 1.43], "O36": [5.77, 2.05, 1.22], "O37": [2.91, 9.65, 0.79], "O38": [0.55, 5.64, 10.83], "O39": [10.62, 11.47, 8.32], "O40": [3.7, 2.53, 2.79], "O41": [3.81, 9.52, 7.5], "O42": [4.88, 0.26, 3.14], "O43": [10.87, 10.9, 0.81], "O44": [11.3, 9.16, 2.58], "O45": [2.97, 0.24, 9.46], "O46": [2.83, 4.79, 7.46], "O47": [3.2, 2.32, 7.94], "O48": [2.83, 7.27, -0.07], "O49": [8.33, 0.5, 6.56], "O50": [5.54, 6.06, 10.92], "O51": [5.14, 8.74, -0.09], "O52": [2.07, 9.24, 5.57], "O53": [10.55, 3.68, 5.95], "O54": [6.18, 2.53, 3.71], "O55": [4.28, 10.4, 4.9], "O56": [2.76, 7.27, 8.41], "O57": [4.34, 1.89, 10.96], "O58": [8.51, 7.28, 8.47], "O59": [1.81, 7.33, 3.75], "O60": [1.57, 6.69, 6.22], "O61": [5.64, 11.17, 9.85], "O62": [9.91, 10.68, 4.3], "O63": [0.06, 3.0, 11.02], "O64": [4.72, 4.18, 9.17], "O65": [2.75, 4.99, 2.92], "O66": [5.87, 7.0, 4.3], "O67": [11.7, 5.56, 3.37], "O68": [1.82, 3.33, 1.11], "O69": [5.49, 4.56, 5.28], "O70": [2.43, 0.01, 6.89], "O71": [6.23, 3.59, 11.29], "O72": [4.28, 4.17, 0.85], "Si73": [10.28, 3.91, 7.55], "Si74": [9.55, 11.15, 9.48], "Si75": [2.54, 10.13, 11.44], "Si76": [1.23, 6.99, 0.02], "Si77": [10.85, 9.31, 1.02], "Si78": [2.36, 0.97, 8.18], "Si79": [3.82, 8.29, 0.74], "Si80": [5.73, 7.65, 10.69], "Si81": [1.28, 7.89, 5.18], "Si82": [9.57, 0.42, 5.51], "Si83": [10.37, 9.19, 3.91], "Si84": [8.11, 8.6, 9.3], "Si85": [7.85, 5.89, 7.96], "Si86": [3.59, 8.6, 8.82], "Si87": [5.63, 6.13, 5.65], "Si88": [6.75, 11.07, 8.69], "Si89": [8.7, 7.67, 2.13], "Si90": [5.91, 4.7, 10.13], "Si91": [0.65, 4.19, 10.08], "Si92": [2.87, 6.34, 7.09], "Si93": [5.47, 10.8, 3.89], "Si94": [5.82, 7.87, 2.92], "Si95": [3.24, 10.19, 6.12], "Si96": [6.72, 0.65, 6.44], "Si97": [4.03, 0.35, 10.66], "Si98": [0.32, 3.05, 0.6], "Si99": [9.45, 3.27, 4.8], "Si100": [10.43, 5.05, 2.49], "Si101": [5.29, 3.13, 0.09], "Si102": [1.47, 5.98, 2.95], "Si103": [3.26, 3.78, 8.63], "Si104": [3.12, 3.77, 1.92], "Si105": [5.14, 1.8, 2.71], "Si106": [6.44, 3.27, 5.12], "Si107": [11.2, 0.36, 0.21], "V108": [10.89, 1.11, 7.92]}}, "gap_in_hse06_ev": 7.48, "gap_in_r2scan_ev": 6.37, "levels": [{"charges": "+1/0", "above_valence_edge_in_hse06_ev": 2.59, "below_conduction_edge_in_hse06_ev": 4.89, "above_valence_edge_in_r2scan_ev": 2.2}, {"charges": "0/−1", "above_valence_edge_in_hse06_ev": 5.03, "below_conduction_edge_in_hse06_ev": 2.45, "above_valence_edge_in_r2scan_ev": 4.46}, {"charges": "−1/−2", "above_valence_edge_in_hse06_ev": 8.14, "below_conduction_edge_in_hse06_ev": -0.66, "above_valence_edge_in_r2scan_ev": 7.26, "notes_on_hse06": ["Here it lies above the conduction edge, so charge −2 is at best metastable."]}], "vertical_levels": [{"from_charge": "+1", "to_charge": "0", "above_valence_edge_in_hse06_ev": 3.91, "below_conduction_edge_in_hse06_ev": 3.57}, {"from_charge": "0", "to_charge": "+1", "above_valence_edge_in_hse06_ev": 1.32, "below_conduction_edge_in_hse06_ev": 6.16}, {"from_charge": "0", "to_charge": "−1", "above_valence_edge_in_hse06_ev": 6.39, "below_conduction_edge_in_hse06_ev": 1.09}, {"from_charge": "−1", "to_charge": "0", "above_valence_edge_in_hse06_ev": 3.69, "below_conduction_edge_in_hse06_ev": 3.79}, {"from_charge": "−2", "to_charge": "−1", "above_valence_edge_in_hse06_ev": 6.47, "below_conduction_edge_in_hse06_ev": 1.01}], "u_by_charge_in_hse06_ev": {"0": 2.44, "−1": 3.11}, "states_in_hse06": [{"charge": "+1", "unpaired_electrons": 0, "lowest_of_the_charges_tried_at_fermi_levels": "below 2.59 eV", "formation_energy_in_r2scan_ev": -0.18, "correction_included_in_hse06_ev": 0.48, "bonds_of_the_added_V": "O at 1.68, O at 1.69, O at 1.70, O at 1.70 Å", "unpaired_electrons_tried_in_either_method": [0], "starts": {"HSE06": 1, "r²SCAN": 7}, "largest_force_ev_per_angstrom": 0.047}, {"charge": "0", "unpaired_electrons": 1, "carriers": "on or beside the defect", "lowest_of_the_charges_tried_at_fermi_levels": "above 2.59 eV and below 5.03 eV", "formation_energy_in_r2scan_ev": 2.02, "bonds_of_the_added_V": "O at 1.76, O at 1.77, O at 1.77, O at 1.77 Å", "atoms_with_most_spin": [{"atom": "V108", "spin": 0.93}], "unpaired_electrons_tried_in_either_method": [1], "starts": {"HSE06": 1, "r²SCAN": 9}, "largest_force_ev_per_angstrom": 0.036, "relaxed_positions_of_atoms_that_moved_over_0.15_angstrom": {"O6": [7.97, 0.1, 9.55], "O10": [10.98, 0.64, 6.24], "O25": [0.89, 1.22, 8.7], "O31": [10.04, 0.23, 10.98], "O33": [9.37, 9.43, 9.85], "O39": [10.64, 11.07, 8.18], "O45": [3.15, 0.2, 9.42], "O61": [5.8, 11.24, 9.9], "Si74": [9.64, 10.99, 9.44]}}, {"charge": "−1", "unpaired_electrons": 2, "carriers": "on or beside the defect", "lowest_of_the_charges_tried_at_fermi_levels": "above 5.03 eV", "formation_energy_in_r2scan_ev": 6.48, "correction_included_in_hse06_ev": 0.37, "bonds_of_the_added_V": "O at 1.86, O at 1.87, O at 1.88, O at 1.89 Å", "atoms_with_most_spin": [{"atom": "V108", "spin": 1.81}], "unpaired_electrons_tried_in_either_method": [0, 2], "starts": {"HSE06": 1, "r²SCAN": 15}, "largest_force_ev_per_angstrom": 0.043, "relaxed_positions_of_atoms_that_moved_over_0.15_angstrom": {"O3": [9.07, 5.06, 7.45], "O10": [11.04, 0.5, 6.14], "O13": [6.34, 2.18, 6.32], "O17": [9.75, 2.55, 8.17], "O25": [0.92, 1.46, 8.54], "O31": [10.0, 0.25, 11.01], "O33": [9.32, 9.45, 9.93], "O39": [10.58, 11.0, 8.2], "O62": [9.81, 10.68, 4.14], "Si74": [9.62, 10.99, 9.45]}}, {"charge": "−2", "unpaired_electrons": 3, "carriers": "on or beside the defect", "formation_energy_in_r2scan_ev": 13.73, "correction_included_in_hse06_ev": 1.59, "bonds_of_the_added_V": "O at 1.99, O at 2.03, O at 2.03, O at 2.06, O at 2.60 Å", "atoms_with_most_spin": [{"atom": "V108", "spin": 2.68}], "unpaired_electrons_tried_in_either_method": [1, 3], "starts": {"HSE06": 1, "r²SCAN": 13}, "largest_force_ev_per_angstrom": 0.02, "relaxed_positions_of_atoms_that_moved_over_0.15_angstrom": {"O1": [11.27, 1.81, 0.57], "O2": [6.52, 11.74, 7.36], "O4": [9.65, 1.75, 4.35], "O6": [7.91, -0.01, 9.86], "O10": [11.13, 0.44, 6.14], "O17": [9.77, 2.55, 8.33], "O21": [3.79, 11.26, 11.52], "O23": [1.24, 10.77, 11.58], "O25": [0.91, 1.75, 8.43], "O28": [11.34, 8.64, 4.87], "O29": [9.59, 4.18, 3.52], "O30": [7.23, 7.99, 10.67], "O31": [10.39, 0.05, 10.5], "O33": [9.37, 9.34, 9.93], "O39": [10.1, 10.71, 7.77], "O43": [10.65, 10.93, 0.42], "O44": [11.28, 9.37, 2.4], "O47": [3.42, 2.32, 7.96], "O49": [8.45, 0.74, 6.34], "O62": [9.8, 10.77, 4.11], "O68": [1.72, 3.14, 1.2], "Si74": [9.6, 10.82, 9.23], "Si77": [10.78, 9.38, 0.85], "Si78": [2.31, 1.12, 8.17], "Si82": [9.77, 0.48, 5.39], "Si83": [10.38, 9.34, 3.77], "Si96": [6.87, 0.66, 6.39], "Si107": [11.22, 0.34, -0.06], "V108": [10.85, 0.84, 8.07]}}], "notes_on_the_results": {"warnings": ["HSE06 often shares a hole between two O in silica, as at five of our six sites of Al there, where spin resonance finds it on one."]}}